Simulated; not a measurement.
{"formula": "C8H10F2N6O3", "space_group": "P-1", "property": "Bader charges", "method": {"name": "r²SCAN+rVV10, with Bader's analysis of the density", "program": "our DFT code", "known_error": "In our tests on over 100 crystals, our DFT code's and VASP's mean charges of an element differed by 0.01 e in the median, and by about 0.3 e at most, in perchlorates, where our DFT code's match a calculation with all the electrons."}, "notes": ["Sites are numbered by element in the order of the structure's list, and are given only where an element's atoms differ by 0.05 e or more.", "A Bader charge is not an oxidation state: in a salt it's usually smaller, and in an alloy it also counts how the atoms share the space.", "Our own script averages the atoms' charges, and gives any maximum of the density on a bond between two like atoms of a non-metal or metalloid to those atoms.", "The remaining notes are on the crystal's structure and ground state.", "In a crystal of molecules, the gap in r²SCAN+rVV10 was typically 35 to 45% narrower than by G₀W₀ in our tests."], "values": {"mean_charges_e": {"C": 1.07, "H": 0.46, "O": -1.27, "N": -1.33, "F": -0.68}, "charges_of_unlike_sites_e": {"C1": 0.57, "C2": 0.54, "C3": 1.45, "C4": 1.73, "C5": 1.23, "C6": 1.94, "C7": 0.52, "C8": 0.57, "H1": 0.55, "H2": 0.52, "H3": 0.5, "H4": 0.62, "H5": 0.17, "H6": 0.11, "H7": 0.52, "H8": 0.61, "H9": 0.5, "H10": 0.51, "N1": -1.36, "N2": -1.31, "N3": -1.34, "N4": -1.34, "N5": -1.33, "N6": -1.32}, "mean_basin_volumes_Å3": {"C": 6.7, "H": 2.9, "O": 17.1, "N": 14.6, "F": 15.3}}, "structure": {"cell": {"a": 5.351, "b": 8.352, "c": 11.707, "alpha": 86.88, "beta": 83.55, "gamma": 76.83}, "sites": [["C", "2i", 0.0866, 0.4298, 0.2158], ["C", "2i", 0.1225, 0.058, 0.8756], ["C", "2i", 0.1262, 0.8385, 0.1329], ["C", "2i", 0.1414, 0.004, 0.2946], ["C", "2i", 0.1637, 0.4767, 0.803], ["C", "2i", 0.1705, 0.3301, 0.6387], ["C", "2i", 0.2021, 0.462, 0.3058], ["C", "2i", 0.2174, 0.932, 0.8027], ["H", "2i", 0.1562, 0.6114, 0.4477], ["H", "2i", 0.1971, 0.5941, 0.9483], ["H", "2i", 0.205, 0.1129, 0.438], ["H", "2i", 0.2243, 0.7548, 0.6107], ["H", "2i", 0.3952, 0.4006, 0.3242], ["H", "2i", 0.4058, 0.853, 0.8121], ["H", "2i", 0.4227, 0.7995, 0.237], ["H", "2i", 0.4482, 0.7141, 0.5106], ["H", "2i", 0.4465, 0.9444, 0.3915], ["H", "2i", 0.4512, 0.4267, 0.9065], ["O", "2i", 0.2326, 0.7211, 0.0711], ["O", "2i", 0.2813, 0.222, 0.5673], ["O", "2i", 0.3087, 0.6708, 0.5531], ["N", "2i", 0.0715, 0.5808, 0.3785], ["N", "2i", 0.089, 0.8992, 0.7168], ["N", "2i", 0.2476, 0.8788, 0.222], ["N", "2i", 0.2808, 0.0284, 0.3771], ["N", "2i", 0.28, 0.5045, 0.8916], ["N", "2i", 0.2836, 0.3577, 0.7303], ["F", "2i", 0.2079, 0.317, 0.1386], ["F", "2i", 0.2608, 0.091, 0.9566]], "relaxed_in": "r²SCAN+rVV10", "starting_structure": "a measured one from the Crystallography Open Database"}, "ground_state": {"method": "r²SCAN+rVV10", "program": "our DFT code", "energy_above_hull_meV_per_atom": 174, "magnetic_order": "none"}, "notes_on_the_results": {"notes": ["The remaining notes are on the crystal's structure and ground state.", "Its volume ends 6% smaller than in the measured structure from which it began. The calculation leaves out thermal and zero-point expansion."]}, "run_times": {"this_property": ["Our DFT code, r²SCAN+rVV10 single point with Bader charges (58 atoms, 96 k-points): 78 s on 16 vCPUs (Intel Xeon)."]}}